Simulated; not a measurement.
{"formula": "Li2UGeSe4", "space_group": "P2/m", "property": "altermagnetism and spin splitting", "method": {"name": "r²SCAN", "program": "dft", "known_error": "Its classing of a given order agreed with a second analysis for all 137 antiferromagnets in our tests, so it is as sure as the calculated order and structure."}, "notes": ["The values leave out spin–orbit coupling.", "The remaining notes are on the crystal's structure and ground state.", "A partly filled 5f shell has several states in r²SCAN, and a calculation can end in one that is up to 0.1 eV per atom above the lowest, with another gap and another ranking of the magnetic orders.", "The moments on uranium are the spins alone, without the orbital moment, which opposes the spin and is usually as large or larger. The real moments on uranium, and their order, may be quite different, or they may vanish.", "r²SCAN puts the filled 5f levels of uranium too high and the empty ones too low, so the real gap may be much wider than r²SCAN's.", "r²SCAN can choose the wrong magnetic order, or give one to a crystal that really has none."], "structure": {"cell": {"a": 6.768, "b": 4.087, "c": 7.05, "beta": 109.75}, "sites": [["Li", "1a", 0, 0, 0], ["Li", "1f", 0, 0.5, 0.5], ["U", "1e", 0.5, 0.5, 0], ["Ge", "1g", 0.5, 0, 0.5], ["Se", "2m", 0.2483, 0, 0.7469], ["Se", "2n", 0.2555, 0.5, 0.2478]], "relaxed_in": "r²SCAN", "starting_structure": "a calculated one from the Alexandria database"}, "values": {"is_altermagnet": false, "largest_spin_moment_within_a_sphere_μB": 2.0}, "ground_state": {"method": "r²SCAN", "program": "dft", "energy_above_hull_meV_per_atom": 41, "magnetic_order": "antiferromagnetic"}, "notes_on_the_results": {"notes": ["In the calculated order, spins are parallel out to 6.77 Å, and opposed in all of the U–U pairs at 7.05 Å and in none at 7.91 Å. The real crystal's pattern can be another.", "It isn't an altermagnet, since a translation takes one spin's atoms to the other's, which makes the two spins' bands the same at every k-point. None of the orders that were searched is one."]}}